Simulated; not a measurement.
{"formula": "Ca2NbWO6", "space_group": "P2_1/c", "property": "refractive index and optical absorption", "method": {"name": "r²SCAN+U by independent particles, moved to HSE06's gap, without excitons, local fields, phonons or spin–orbit coupling", "program": "dft", "known_error": "We have no test on magnets, and in our tests on 54 other crystals with direct gaps over 1.2 eV, it missed the refractive index measured below the gap by 3% on average."}, "notes": ["In a magnet one shift for all transitions is crude, and those within an ion's own shell, which colour many such crystals, are missing. If p, d or f levels of W form a band edge, spin–orbit coupling mixes them, which can brighten a weak or forbidden transition, though not one that parity forbids.", "Spin–orbit coupling, which is left out, may change the gap and this spectrum.", "The onsets share the error of HSE06's gap. In our one test on a magnet of a 4d or 5d metal HSE06's gap was about 2 eV wider than the measured one, and in 44 magnetic insulators of 3d metals it missed by 0.7 eV on average.", "Coordinates of k are in the reciprocal axes of the conventional cell.", "The remaining notes are on the crystal's structure and ground state.", "The gap in r²SCAN+U may be too narrow, but a U on Mo or W can also open a gap in a crystal that is really a metal.", "The magnetic orders were compared without spin–orbit coupling, which is strong on W, and can change which is lowest.", "r²SCAN+U can choose the wrong magnetic order, or give one to a crystal that really has none."], "caution": "Some of these results are doubtful; see the notes after them.", "values": {"refractive_index_at_long_wavelengths": 2.59, "electronic_permittivity": 6.69, "refractive_index_at_589_nm": 1.89, "refractive_index_at_589_nm_by_polarisation": {"nearly perpendicular to the ab plane": 1.87, "along b": 1.85, "at 8° from a": 1.98}, "birefringence_at_long_wavelengths": 0.052, "birefringence_at_589_nm": 0.134, "abbe_number": null, "onset_of_direct_absorption_at_1_per_μm_eV": 1.6, "onset_above_band_gap_eV": 0.47, "onset_of_direct_absorption_at_10_per_μm_eV": 1.77, "direct_absorption_at_589_nm_per_μm": 55, "efficiency_of_an_ideal_solar_cell_0.5_μm_thick_by_direct_absorption_percent": 18.5}, "structure": {"cell": {"a": 5.48, "b": 5.682, "c": 9.602, "beta": 125.04}, "sites": [["Ca", "4e", 0.2401, 0.0526, 0.7523], ["Nb", "2a", 0, 0, 0], ["W", "2d", 0.5, 0, 0.5], ["O", "4e", 0.1364, 0.2109, 0.4452], ["O", "4e", 0.2485, 0.6935, 0.4538], ["O", "4e", 0.3403, 0.0368, 0.243]], "relaxed_in": "r²SCAN+U (U = 3 eV on W)", "starting_structure": "a guess, made by putting other elements into a known structure and scaling its cell"}, "ground_state": {"method": "r²SCAN+U", "program": "dft", "energy_above_hull_meV_per_atom": 63, "magnetic_order": "antiferromagnetic"}, "notes_on_the_results": {"notes": ["Every transition is moved down by 0.32 eV, which makes the least direct gap 1.41 eV, as in HSE06. The band gap in HSE06 is 1.13 eV, and without phonons nothing is absorbed between the two.", "The transition across r²SCAN+U's least direct gap, at the zone-boundary point k = (0.5, 0.5, −0.5), is forbidden or nearly so: its Kane energy 2|p|²/m is under 0.01 eV. No transition at that point up to 3.0 eV higher has a mean Kane energy of 1 eV.", "The polarisations' onsets lie close together: their spread, from where one reaches 1 per μm to where all do, is 0.02 eV.", "Up to 8 eV, the mean ε₂, smoothed, has peaks of 14 at 2.0 eV and 7.4 at 5.1 eV.", "Light of 589 nm lies above the direct gap, so the index there is the real part of a complex one, which we haven't tested and which can change fast with the wavelength. The mean index doesn't rise from 656 nm to 486, where it is 4.10 and 1.25, so it has no Abbe number.", "Sunlight (AM1.5G) offers 43.2 mA/cm² above the band gap of 1.13 eV, of which a film 500 nm thick on a mirror, with no reflection at its front, absorbs 24.3 by direct transitions. With only the radiative loss of a perfect absorber with that gap, a film's efficiency would be 18.5%.", "HSE06 can hold up moments and open a false gap in a compound of a 4d or 5d metal that is really a metal, as many ruthenates and molybdates are.", "The remaining notes are on the crystal's structure and ground state.", "The lowest calculated mixture of competing phases rests on the fitted energy of W, with which that metal's compounds are usually off by 0.1 eV for each of its atoms, and seldom by over 0.3. Alloys and other metal-rich compounds of W are left out in r²SCAN+U, and one of them might lower the mixture.", "In rougher runs, whose k-points may differ, another magnetic order has nearly the lowest one's energy, and a gap in r²SCAN+U that is about 0.4 eV wider.", "A non-collinear magnetic order, of which none was calculated, is likely to be lower."]}, "run_times": {"this_property": ["HSE06 single point with band energies (20 atoms, 36 k-points, bands at 9 k-points, spin-polarised): 73 s on 16 vCPUs (AMD EPYC).", "PBEsol+U single point (20 atoms, 12 k-points, spin-polarised): 16 s on 4 vCPUs (AMD EPYC).", "HSE06 single point (20 atoms, 36 k-points, spin-polarised): 3.3 min on 16 vCPUs (AMD EPYC).", "r²SCAN+U single point with independent-particle optics, 2 runs (20 atoms, 150 k-points, spin-polarised): 71 s (1 k-point for the optics, 68 empty bands) and 34 min (96 empty bands) on 16 vCPUs (AMD EPYC).", "Together these used 11 vCPU-hours."]}}